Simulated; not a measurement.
{"formula": "Cr2O3", "space_group": "R-3c", "property": "the elastic constants, and the bulk, shear and Young's moduli, in a hybrid", "method": {"name": "small strains in a hybrid, starting from the crystal as relaxed in PBE0", "program": "dft", "run_in": "PBE0", "as_run": ["The DFT code strained the relaxed crystal in PBE0. Its stresses aren't corrected for its coarse k-mesh, since r²SCAN may not hold this insulator's state."], "in_general": "The crystal is strained slightly along each independent direction, in the hybrid that relaxed it and its own magnetic order. Each cell's atoms are relaxed on a coarse k-mesh, and r²SCAN's change of stress on a fine one corrects for that, except in a magnetic or correlated insulator, or where a strain nearly closes r²SCAN's gap. The moduli are Hill's means at 0 K. The DFT code relaxes the crystal and each strained cell's atoms, and gives the stresses. Our own scripts combine them and fit the constants."}, "notes": ["The DFT code strained the relaxed crystal in PBE0. Its stresses aren't corrected for its coarse k-mesh, since r²SCAN may not hold this insulator's state."], "structure": {"cell": {"a": 4.95, "c": 13.586}, "sites": [["Cr", "12c", 0, 0, 0.1527], ["O", "18e", 0.3053, 0, 0.25]], "relaxed_in": "PBE0", "starting_structure": "a measured one from the Crystallography Open Database"}, "values": {"bulk_modulus_in_GPa": 240, "shear_modulus_in_GPa": 127, "Young's_modulus_in_GPa": 323}, "notes_on_the_results": {"notes": ["Elastic constants in GPa (atoms relaxed under strains of about 1%, x along a and y in the plane of a and b): C₁₁ = 387, C₁₂ = 158, C₁₃ = 175, C₃₃ = 371, C₄₄ = 163, C₁₄ = −19.4.", "A polycrystal, by Hill's mean: bulk modulus 240 GPa, shear modulus 127 GPa, Young's modulus 323 GPa, Poisson's ratio 0.28."]}, "run_times": {"this_calculation": ["PBE0 relaxation in a fixed cell for the elastic constants, 5 runs (10 atoms, 4×4×4 k-mesh, spin-polarised): from 1.8 min (3 steps) to 2.4 min (5 steps) on 16 vCPUs (AMD EPYC), summing to 11 min."]}}